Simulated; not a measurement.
{"formula": "CdS", "space_group": "F-43m", "property": "a dopant's or impurity's charge states, levels and formation energy", "of": {"defect": "Cr on Cd's site"}, "series": ["Guests on Cd's site in CdS (F-43m)", "Cr on Cd's site in different crystals"], "results": {"r²SCAN": {"method": {"name": "r²SCAN supercell at one k-point, searched from several starting structures in PBEsol, corrected for its size, and set against HSE06's band edges, with the energies of the states that are stable or nearly so from a larger supercell of 128 atoms", "program": "VASP 6.6.1 for the supercells and the alignment of the band edges, and our DFT code for the host's permittivities, gap in HSE06 and competing phases, with our own scripts for the search, the relaxations and the size correction", "known_error": "As it's run here, against 45 measured levels of 3d metals on a site (19 in Si or Ge), this method was 0.21 eV off on average, or 17% of the gap (101% at worst), and mostly too high, where guessing mid-gap is 24% off. Any that it didn't find in the gap (8) count as at its edge. That missed our pass mark, since it often mistook the change from one guest to another. As it's run here, 30 levels of 3d metals were 0.19 eV from measured ones on average, or 22% of their mean depth, and mostly too high. Any that it didn't find in the gap (1) count as at its edge. The tests of the method as it's run here weren't blind: the calculation, and our rules for which values count, were refined after results on those cases had been seen, though nothing was fitted to them. With earlier builds and no larger supercell, a blind test passed our mark on 28 levels of Ti to Cu, nearly all in tetrahedral semiconductors, whose depths were 0.18 eV from measured ones on average (21% of the mean depth), though both in gaps of over 3.5 eV were 0.8 eV too high. Formation energies were checked only for 8 interstitial 3d metals in Si, and were 0.43 eV (16%) from measured ones on average, and mostly too low.", "formation_energies": "They are VASP's, all raised by 0.04 eV, which is our DFT code's difference from it on single points at a charge of +1, each with its own elements. That is because VASP's PAW files here are lighter."}, "values": {"host_band_gap_in_HSE06_eV": 2.11, "stable_charges": [2, 1, 0], "transition_levels": [{"charges": "+2/+1", "above_valence_band_eV": 0.41, "below_conduction_band_eV": 1.7}, {"charges": "+1/0", "above_valence_band_eV": 1.22, "below_conduction_band_eV": 0.89}], "formation_energy_with_fermi_level_at_valence_band_top_eV": {"+2": -0.62, "+1": -0.21, "0": 1.0, "-1": 3.46}, "formation_energy_with_fermi_level_in_mid_gap_eV": 0.84, "growth_for_these_energies": {"favours_the_defect": "most", "chemical_potentials_from_elements_at_0_K_eV": {"Cr": -0.35, "Cd": 0.0}, "in_equilibrium_with": ["elemental Cd", "solid CdCr₂S₄ from the Materials Project"]}, "unpaired_electrons": {"+2": 2, "+1": 3, "0": 4}, "capture_of_a_carrier": {"charge_before": 0, "captures": "hole", "zero_phonon_line_eV": 1.22, "relaxation_energy_eV": 0.4, "mean_phonon_energy_meV": 28, "huang_rhys_factor": 14.2, "classical_barrier_to_nonradiative_capture_eV": 0.41, "emission_peak_if_radiative_eV": 0.81, "emission_width_at_300_K_eV": 0.36}}, "bader_charges": {"method": "Bader's partition of r²SCAN's density in our DFT code, on VASP's structures and spins, in units of e. They are usually much smaller than formal charges.", "by_the_cell's_charge": {"+2": {"guest": 1.45, "atom_that_it_replaces": 0.94, "nearest_neighbours": [{"element": "S", "count": 4, "mean_charge": -0.87, "in_the_perfect_crystal": -0.94}]}, "+1": {"guest": 1.41, "atom_that_it_replaces": 0.94, "nearest_neighbours": [{"element": "S", "count": 4, "mean_charge": -0.96, "in_the_perfect_crystal": -0.94}]}, "0": {"guest": 1.23, "atom_that_it_replaces": 0.94, "nearest_neighbours": [{"element": "S", "count": 4, "mean_charge": -1.01, "in_the_perfect_crystal": -0.94}]}}}, "second_code": {"method": "Our DFT code repeated the stable states in r²SCAN as single points on VASP's structures and spins, with its own PAW files and its own energies of the elements. It then searched each for a lower electronic state, with the spin free and the atoms held. The structures, the band edges, any change in a larger supercell and any hydrogen-like estimate are taken from the first calculation, so those aren't checked.", "levels_above_valence_band": {"(+2/+1)": {"VASP_eV": 0.41, "dft_eV": 0.45, "difference_as_percent_of_the_gap": 1.9}, "(+1/0)": {"VASP_eV": 1.22, "dft_eV": 1.25, "difference_as_percent_of_the_gap": 1.7}}, "formation_energy_from_the_elements_in_mid_gap": {"VASP_eV": 0.44, "dft_eV": 0.49, "difference_as_percent": 9.7}, "search_by_charge": {"+2": "It found no state more than 0.05 eV lower.", "+1": "It found no state more than 0.05 eV lower.", "0": "It found no state more than 0.05 eV lower."}}}, "HSE06": {"method": {"name": "HSE06 supercell at one k-point, with the atoms relaxed from where r²SCAN left them after a search in PBEsol, and corrected for its size, with r²SCAN's changes of energy in a larger supercell of 128 atoms", "program": "Our DFT code, after the semilocal runs in VASP 6.6.1, with our own scripts for the search, the relaxations and the size correction", "known_error": "As it's run here, against 45 measured levels of 3d metals on a site (19 in Si or Ge), this method was 0.18 eV off on average, or 16% of the gap (101% at worst), where guessing mid-gap is 24% off. Any that it didn't find in the gap (7) count as at its edge. That missed our pass mark, since it often mistook the change from one guest to another. As it's run here, 30 levels of 3d metals were 0.18 eV from measured ones on average, or 21% of their mean depth. Any that it didn't find in the gap (5) count as at its edge. The tests of the method as it's run here weren't blind: the calculation, and our rules for which values count, were refined after results on those cases had been seen, though nothing was fitted to them."}, "values": {"host_band_gap_eV": 2.11, "stable_charges": [2, 1, 0], "transition_levels": [{"charges": "+2/+1", "above_valence_band_eV": 0.05, "below_conduction_band_eV": 2.06}, {"charges": "+1/0", "above_valence_band_eV": 0.86, "below_conduction_band_eV": 1.25}], "capture_of_a_carrier": {"charge_before": 1, "captures": "electron", "zero_phonon_line_eV": 1.25, "relaxation_energy_eV": 0.53, "mean_phonon_energy_meV": 33, "huang_rhys_factor": 16.2, "classical_barrier_to_nonradiative_capture_eV": 0.25, "emission_peak_if_radiative_eV": 0.72, "emission_width_at_300_K_eV": 0.41}}}, "DD-RSH-CAM": {"method": {"name": "DD-RSH-CAM supercell at one k-point, with the atoms relaxed from where r²SCAN left them after a search in PBEsol, and corrected for its size, with r²SCAN's changes of energy in a larger supercell of 128 atoms", "program": "Our DFT code, after the semilocal runs in VASP 6.6.1, with our own scripts for the search, the relaxations and the size correction", "known_error": "As it's run here, against 42 measured levels of 3d metals on a site (19 in Si or Ge), this method was 0.23 eV off on average, or 19% of the gap (89% at worst), where guessing mid-gap is 24% off. Any that it didn't find in the gap (7) count as at its edge. That missed our pass mark, since it often mistook the change from one guest to another. It gave no value for 3 more. As it's run here, 27 levels of 3d metals were 0.44 eV from measured ones on average, or 51% of their mean depth. We count that as a miss. Any that it didn't find in the gap (7) count as at its edge. It gave no value for 3 more, which may be the harder ones. The tests of the method as it's run here weren't blind: the calculation, and our rules for which values count, were refined after results on those cases had been seen, though nothing was fitted to them."}, "values": {"host_band_gap_eV": 2.68, "stable_charges": [1, 0], "transition_levels": [{"charges": "+1/0", "above_valence_band_eV": 0.8, "below_conduction_band_eV": 1.88}], "capture_of_a_carrier": {"charge_before": 1, "captures": "electron", "zero_phonon_line_eV": 1.88, "relaxation_energy_eV": 0.6, "mean_phonon_energy_meV": 34, "huang_rhys_factor": 17.4, "classical_barrier_to_nonradiative_capture_eV": 0.68, "emission_peak_if_radiative_eV": 1.28, "emission_width_at_300_K_eV": 0.44}}}}, "agreement": "The functionals r²SCAN, HSE06 and DD-RSH-CAM agree that this defect can turn positive (a donor level), but not on its charges: in r²SCAN and HSE06 it is stable at a charge of +2, +1 and 0; in DD-RSH-CAM at +1 and 0. A level counts here however deep it is, and needn't dope the crystal. Of the levels that can be compared, (+1/0) differs most: r²SCAN, HSE06 and DD-RSH-CAM put it 58%, 41% and 30% of the way up their gaps, and differ by 28% of the gap. These results aren't independent: the hybrids start from r²SCAN's structures and spins, or from each other's, and try no other charge, and r²SCAN takes HSE06's band edges.", "formation_energy_from_the_elements_in_mid_gap": {"about": "The guest comes from its element at 0 K, and any atom that it replaces returns to its own, so no compound limits their chemical potentials. The Fermi level is in the middle of HSE06's gap, and each method has its own lowest charge there. The elements have r²SCAN's structures and magnetic orders in each method, but for weak moments and moves worth under 0.05 eV, and any change that r²SCAN found in a larger supercell is added in each. Unless it's noted otherwise, the r²SCAN and rev-vdW-DF2 values are VASP's, shifted by our DFT code's difference from it on single points in r²SCAN. The HSE06 value comes from the same code and supercells as its levels, with no dispersion forces. The rev-vdW-DF2 value comes from single points in VASP on r²SCAN's structures and spins, at each charge within 0.5 eV of the lowest in r²SCAN. HSE06's and rev-vdW-DF2's formation energies haven't been checked against measurements. The charge in mid-gap is +1 in r²SCAN, 0 in HSE06, +1 in rev-vdW-DF2. HSE06's value rests on elemental Cr, and a hybrid is poorly suited to a magnetic metal.", "r²SCAN": {"program": "VASP, shifted towards our DFT code", "charge": 1, "energy_eV": 0.49}, "HSE06": {"program": "our DFT code", "charge": 0, "energy_eV": 0.18, "by_charge_with_fermi_level_at_valence_band_top_eV": {"+2": -0.72, "+1": -0.67, "0": 0.18}}, "rev-vdW-DF2": {"program": "VASP, shifted towards our DFT code", "charge": 1, "energy_eV": 0.77}, "agreement": {"on_the_sign": "they agree", "spread_eV": 0.59, "spread_as_percent_of_the_mean_size": 123}}, "explaining_quantities": {"about": "These are for the first supercell, and the charges that came out stable, except those whose energy is only an estimate. Each functional relaxes from the last one's structure, and stops once it's predicted to gain under 8 meV more (16 in r²SCAN, after its first step), so distances may be a few hundredths of an Å off its own minimum, or still the last one's. One k-point can split bonds that should be equal, by as much as 6% for a soft centre in a narrow gap, and so a splitting of that size doesn't show a real distortion. A guest's move off its site may be false too. Orbitals are Kohn–Sham ones at the supercell's one k-point, which misses the band edges, and count from that functional's own valence-band top with no correction for the cell's charge, so they aren't transition levels. The nearest atoms needn't all be bonded.", "host_band_edges_on_r²SCAN's_structure_with_the_mean_potentials_aligned": {"r²SCAN": {"valence_band_top_eV": 0.0, "conduction_band_bottom_eV": 1.53}, "HSE06": {"valence_band_top_eV": -0.39, "conduction_band_bottom_eV": 1.72}}, "host_static_permittivity_in_r²SCAN_principal_values": [9.1, 9.1, 9.1], "r²SCAN": {"moments_and_shares": "within VASP's atomic spheres", "nearest_atoms_of_the_replaced_atom_Å": {"S": [2.54, 2.54, 2.55, 2.55]}, "by_charge": {"+2": {"no_atom_moved_in_this_functional": true, "nearest_atoms_Å": {"S": [2.24, 2.24, 2.25, 2.25]}, "guest_off_its_site_Å": 0.03, "largest_move_of_a_host_atom_Å": 0.33, "the_cell's_moment_μB": 2, "moment_on_the_guest_μB": 2.1, "highest_filled_orbital": {"eV": -0.17, "percent_on_the_guest": 1}, "lowest_empty_orbital": {"eV": 0.74, "percent_on_the_guest": 66}}, "+1": {"no_atom_moved_in_this_functional": true, "nearest_atoms_Å": {"S": [2.32, 2.31, 2.33, 2.34]}, "guest_off_its_site_Å": 0.04, "largest_move_of_a_host_atom_Å": 0.26, "the_cell's_moment_μB": 3, "moment_on_the_guest_μB": 2.74, "highest_filled_orbital": {"eV": 0.21, "percent_on_the_guest": 59}, "lowest_empty_orbital": {"eV": 1.05, "percent_on_the_guest": 71}}, "0": {"nearest_atoms_Å": {"S": [2.39, 2.39, 2.45, 2.46]}, "guest_off_its_site_Å": 0.03, "largest_move_of_a_host_atom_Å": 0.16, "the_cell's_moment_μB": 4, "moment_on_the_guest_μB": 3.33, "highest_filled_orbital": {"eV": 1.06, "percent_on_the_guest": 77}, "lowest_empty_orbital": {"eV": 1.65, "percent_on_the_guest": 79}}}}, "HSE06": {"moments_and_shares": "Hirshfeld's and Voronoi's, in our DFT code", "nearest_atoms_of_the_replaced_atom_Å": {"S": [2.54, 2.54, 2.55, 2.55]}, "by_charge": {"+2": {"nearest_atoms_Å": {"S": [2.23, 2.23, 2.24, 2.24]}, "guest_off_its_site_Å": 0.03, "largest_move_of_a_host_atom_Å": 0.33, "the_cell's_moment_μB": 2, "moment_on_the_guest_μB": 2.29, "highest_filled_orbital": {"eV": -0.2, "percent_on_the_guest": 0}, "lowest_empty_orbital": {"eV": 1.4, "percent_on_the_guest": 50}}, "+1": {"nearest_atoms_Å": {"S": [2.33, 2.33, 2.35, 2.36]}, "guest_off_its_site_Å": 0.08, "largest_move_of_a_host_atom_Å": 0.26, "the_cell's_moment_μB": 3, "moment_on_the_guest_μB": 2.99, "highest_filled_orbital": {"eV": -0.17, "percent_on_the_guest": 1}, "lowest_empty_orbital": {"eV": 1.76, "percent_on_the_guest": 59}}, "0": {"nearest_atoms_Å": {"S": [2.42, 2.42, 2.49, 2.49]}, "guest_off_its_site_Å": 0.04, "largest_move_of_a_host_atom_Å": 0.13, "the_cell's_moment_μB": 4, "moment_on_the_guest_μB": 3.69, "highest_filled_orbital": {"eV": 0.41, "percent_on_the_guest": 47}, "lowest_empty_orbital": {"eV": 2.84, "percent_on_the_guest": 72}}}}, "DD-RSH-CAM": {"moments_and_shares": "Hirshfeld's and Voronoi's, in our DFT code", "nearest_atoms_of_the_replaced_atom_Å": {"S": [2.54, 2.54, 2.55, 2.55]}, "by_charge": {"+1": {"nearest_atoms_Å": {"S": [2.35, 2.35, 2.36, 2.38]}, "guest_off_its_site_Å": 0.09, "largest_move_of_a_host_atom_Å": 0.26, "the_cell's_moment_μB": 3, "moment_on_the_guest_μB": 3.04, "highest_filled_orbital": {"eV": -0.18, "percent_on_the_guest": 0}, "lowest_empty_orbital": {"eV": 2.6, "percent_on_the_guest": 62}}, "0": {"nearest_atoms_Å": {"S": [2.45, 2.45, 2.52, 2.52]}, "guest_off_its_site_Å": 0.04, "largest_move_of_a_host_atom_Å": 0.1, "the_cell's_moment_μB": 4, "moment_on_the_guest_μB": 3.76, "highest_filled_orbital": {"eV": -0.07, "percent_on_the_guest": 19}, "lowest_empty_orbital": {"eV": 3.66, "percent_on_the_guest": 1}}}}}, "structure": {"host": {"relaxed_in": "r²SCAN", "relaxed_by": "our DFT code", "cell": {"a": 5.878}, "sites": [["Cd", "4a", 0, 0, 0], ["S", "4c", 0.25, 0.25, 0.25]], "starting_structure": "a measured one from the Crystallography Open Database"}, "defect_in_r²SCAN": {"supercell_vectors_Å": [[-8.816, 0.0, 8.816], [0.0, 8.816, 8.816], [-8.816, 8.816, 0.0]], "the_16_nearest_atoms_from_the_guest_by_charge_Å": {"+2": [["S", -1.28, 1.31, -1.28], ["S", 1.28, 1.32, 1.27], ["S", 1.31, -1.27, -1.31], ["S", -1.31, -1.28, 1.3], ["Cd", 2.95, -2.92, 0.04], ["Cd", -2.95, -2.92, -0.06], ["Cd", -0.05, -2.92, -2.96], ["Cd", 0.05, -2.92, 2.95], ["Cd", 2.95, -0.02, 2.94], ["Cd", -2.96, 0.09, 2.95], ["Cd", -2.96, -0.02, -2.96], ["Cd", 2.96, 0.09, -2.96], ["Cd", 0.06, 2.98, -2.96], ["Cd", -0.06, 2.99, 2.95], ["Cd", 2.96, 2.99, -0.07], ["Cd", -2.96, 2.99, 0.06]], "+1": [["S", 1.33, -1.35, -1.33], ["S", -1.32, -1.36, 1.33], ["S", 1.39, 1.24, 1.39], ["S", -1.39, 1.26, -1.4], ["Cd", 2.94, 2.87, -0.01], ["Cd", -2.94, 2.88, -0.01], ["Cd", 0.0, 2.88, 2.94], ["Cd", 0.0, 2.88, -2.95], ["Cd", -2.93, 0.0, 2.93], ["Cd", -2.92, -2.95, -0.03], ["Cd", 2.92, -2.95, 0.02], ["Cd", 2.93, 0.0, -2.94], ["Cd", -0.03, -2.95, -2.93], ["Cd", 0.03, -2.95, 2.93], ["Cd", 2.97, -0.08, 2.97], ["Cd", -2.96, -0.07, -2.97]], "0": [["S", -1.35, -1.42, 1.37], ["S", 1.35, -1.42, -1.38], ["S", 1.39, 1.45, 1.4], ["S", -1.39, 1.45, -1.41], ["Cd", -2.89, 0.01, 2.89], ["Cd", 2.89, 0.01, -2.9], ["Cd", 2.91, -2.9, 0.01], ["Cd", 2.91, 0.07, 2.91], ["Cd", -2.92, -2.9, -0.02], ["Cd", -2.91, 0.07, -2.92], ["Cd", 0.02, -2.91, 2.92], ["Cd", -0.03, -2.91, -2.93], ["Cd", 2.91, 2.97, 0.01], ["Cd", -2.92, 2.97, -0.03], ["Cd", 0.01, 2.98, 2.92], ["Cd", -0.02, 2.98, -2.93]]}}}, "notes": {"on all the methods": ["Charges from +4 to −2 were calculated, in a supercell of 54 atoms whose images lie 12.5 Å apart. There, at one mean-value k-point, away from Γ, VASP relaxed 54 defect structures with PBEsol, and then, with r²SCAN, the best at each charge that the defect held. A relaxation stops, often at its first step in the second functional, once it is predicted to gain under 4 meV more in the first or 8 meV in the second (16 after its first step), and that gain is counted. One that runs out of steps may have up to 50 meV left. The size correction (after Kumagai and Oba) uses a static permittivity of 9.1. Of the structures in PBEsol, 16 began from random distortions, at charges of +2, +1, 0 and −1. Where PBEsol left other forms near the best there, the lowest few were relaxed in r²SCAN too. That stage found no clearly lower state that is counted.", "Only the nearest neighbours are listed, so longer bonds may be left out.", "Every value leaves out spin–orbit coupling, which in r²SCAN narrows the host's gap by 0.02 eV (1%).", "The host was relaxed with its symmetry kept. On a coarser k-mesh that both codes took, VASP's gap with the supercell's PAW files differs from our DFT code's in HSE06 by −0.006 eV (−0.3%), and in DD-RSH-CAM by +0.008 eV (+0.3%).", "DD-RSH-CAM's share of exact exchange comes from the electronic permittivity in r²SCAN, and wasn't made self-consistent. Fitted to the screening in the random-phase approximation on r²SCAN's bands, its inverse range is 1.23 Å⁻¹.", "The search can still miss a lower structure. In 91 settled defects of a random sample, twelve further random starting structures at each charge that they held lowered the least energy at some Fermi level by over 0.1 eV in 11, in r²SCAN's first supercell. The median of those falls was 0.4 eV (17% of the gap), and the largest 1.9 eV. Counting unstable charges too, 27 of 424 states fell by over 0.1 eV. This record's values include no such further random structures.", "To scale any error here, 0.1 eV is 4.7% of this crystal's gap in HSE06. The tests and other runs of ours that the methods' notes cite mostly used earlier builds of the programs."], "on r²SCAN": ["Aligned by the mean electrostatic potential, HSE06's valence-band top lies 0.39 eV below r²SCAN's, and its conduction-band bottom 0.19 eV above r²SCAN's, whose gap is 1.53 eV with the supercell's settings. Unless it is said below, a deep level stays put while those edges move, so its depth changes by that edge's shift.", "With r²SCAN, VASP also relaxed the states that are stable or nearly so in a larger supercell, of 128 atoms whose images lie 16.6 Å apart, and corrected them likewise. That changed their energies by −0.07 eV at +2, +0.01 eV at +1 and +0.03 eV at 0. The results include those changes, while the structures and the relaxation that follows a capture are the first cell's. Any other charge takes the change of the nearest one that was repeated. Counting from the valence-band top, the first cell alone gave (+2/+1) at 0.33 eV; (+1/0) at 1.19 eV.", "No negative state was found to be stable in the gap (though the crossing (0/−1) lies only 0.35 eV inside the conduction band).", "At a charge of +2, with two unpaired electrons and 86% of the atoms' spin on one Cr, it has 4 S at 2.24 Å, where Cd had 4 S at 2.55 Å. At a charge of +1, with three unpaired electrons and 91% of the atoms' spin on one Cr, it has 4 S at 2.32 Å, where Cd had 4 S at 2.55 Å. At a charge of 0, with four unpaired electrons and 94% of the atoms' spin on one Cr, it has 4 S at 2.39 to 2.46 Å, where Cd had 4 S at 2.55 Å.", "At a charge of 0 the defect can capture a hole from the valence-band top, which frees 1.22 eV. The atoms then move, by 2.5 amu^½ Å in mass-weighted distance, and give 0.40 eV to phonons, so the emission peaks at 0.81 eV. Of that relaxation, 0.12 eV is the correction for the cell's size, mostly for the ions' polarisation beyond it. The motion and its forces are only those within the cell. By the forces that set off that motion, the phonons' mean energy is 28 meV, and so the Huang–Rhys factor is 14. That makes the band 0.25 eV wide at half its height in the cold, and 0.36 eV at 300 K. The two states' parabolas cross 0.41 eV up, which is the classical barrier to capture without light. Any error in HSE06's gap passes into these energies. Stiff modes rule the phonons' mean energy, so the Huang–Rhys factor is a lower bound. This isn't the light of a transition within Cr's own d or f shells, which wasn't calculated. In our tests of an earlier version of this method in GaN, emission peaks were 0.15 to 0.9 eV too low, or 4 to 26% of its gap.", "Where Cr has a partly filled d or f shell, its levels are less sure, since r²SCAN misplaces such a shell.", "With the Fermi level at the valence-band top, the formation energy is 1.11 eV at a charge of +4. By these runs that charge is never stable, and in a larger cell the defect may not keep it.", "No formation energy is given at a charge of −2, where the spin that lay lowest in PBEsol had some of its charge in a band, so that the one that was kept may be an excited state.", "With the Fermi level less than 0.31 eV above the valence-band top its energy is below zero, so it would form until it had pushed the Fermi level back.", "The chemical potentials rest on energies at 0 K in r²SCAN, by our DFT code, of the elements, the host and any competing phases, each relaxed within its symmetry and searched for lower magnetic states in small cells. Those phases were picked from lists of known and predicted crystals by earlier calculations and learned potentials' estimates, so one may have been missed. Unmeasured cells that seem to be only the host with a little of the guest weren't counted."], "on HSE06": ["Our DFT code then relaxed the perfect cell and eight of the defect's structures in HSE06, on the same lattice. The perfect cell's atoms hardly moved. The valence-band top is the perfect cell's highest level, moved by HSE06's step from its k-point to the true top, and the gap of 2.1 eV is HSE06's by our DFT code.", "At each structure's end our DFT code searched for a lower electronic state, with the net spin free. The atoms were held in that search, so it can miss a state that is lower only once they have moved. For the states that count it found none more than 0.03 eV lower.", "With r²SCAN, VASP also relaxed the states that are stable or nearly so in a larger supercell, of 128 atoms whose images lie 16.6 Å apart, and corrected them likewise. That changed their energies by −0.07 eV at +2, +0.01 eV at +1 and +0.03 eV at 0. HSE06 wasn't run in that cell, and its energies at those charges are given the same changes. Any other charge takes the change of the nearest one that was repeated.", "As the Fermi level rises through the gap, the defect's charge goes from +2 to +1, then 0. (+2/+1) lies 0.05 eV above the valence-band top and 2.06 eV below the conduction-band bottom. (+1/0) lies 0.86 eV above the valence-band top and 1.25 eV below the conduction-band bottom. No negative state was found to be stable in the gap.", "Counting from the valence-band top, the study from r²SCAN's energies, in the same gap, has (+2/+1) at 0.41 eV; (+1/0) at 1.22 eV.", "At a charge of +2, with two unpaired electrons and 87% of the atoms' spin on one Cr, it has 4 S at 2.24 Å, where Cd had 4 S at 2.55 Å. At a charge of +1, with three unpaired electrons and 94% of the atoms' spin on one Cr, it has 4 S at 2.33 to 2.36 Å, where Cd had 4 S at 2.55 Å. At a charge of 0, with four unpaired electrons and 92% of the atoms' spin on one Cr, it has 4 S at 2.42 to 2.49 Å, where Cd had 4 S at 2.55 Å.", "In HSE06 some of the charge is in a band at a charge of −2, so that state is left out.", "The defect's own relaxation in HSE06 gained 0.09 eV at +4, 0.01 eV at +2, 0.01 eV at +1, 0.01 eV at 0 and 0.02 eV at −1.", "At a charge of +1 the defect can capture an electron from the conduction-band bottom, which frees 1.25 eV. The atoms then move, by 2.7 amu^½ Å in mass-weighted distance, and give 0.53 eV to phonons, so the emission peaks at 0.72 eV. Of that relaxation, 0.12 eV is the correction for the cell's size, mostly for the ions' polarisation beyond it. The motion and its forces are only those within the cell. By the forces that set off that motion, the phonons' mean energy is 33 meV, and so the Huang–Rhys factor is 16. That makes the band 0.31 eV wide at half its height in the cold, and 0.41 eV at 300 K. The two states' parabolas cross 0.25 eV up, which is the classical barrier to capture without light. Any error in HSE06's gap passes into these energies. Stiff modes rule the phonons' mean energy, so the Huang–Rhys factor is a lower bound. This isn't the light of a transition within Cr's own d or f shells, which wasn't calculated. This hybrid's light, as it's calculated here, wasn't checked against measurement.", "Where Cr has a partly filled d or f shell, its levels are less sure, since its starting structures and spins come from semilocal functionals, and a hybrid too can misplace such a shell. That near the valence-band top, and at so high a charge, (+2/+1) may not lie in the gap at all, given the error of the correction for the cell's size."], "on DD-RSH-CAM": ["Our DFT code then relaxed the perfect cell and eight of the defect's structures in DD-RSH-CAM, on the same lattice. The perfect cell's atoms hardly moved. The valence-band top is the perfect cell's highest level, moved by DD-RSH-CAM's step from its k-point to the true top, and the gap of 2.7 eV is DD-RSH-CAM's by our DFT code. DD-RSH-CAM's share of exact exchange falls from 100% at short range to 18% at long range, which is the inverse of the crystal's electronic permittivity, and is half way between at 0.4 Å.", "At each structure's end our DFT code searched for a lower electronic state, with the net spin free. The atoms were held in that search, so it can miss a state that is lower only once they have moved. At a charge of +4 it found a state 0.29 eV lower, with a net moment of 0.0 μB, which isn't counted, since a carrier is in a band or a wide orbital there, which gains too much by exchange with itself in so small a cell.", "With r²SCAN, VASP also relaxed the states that are stable or nearly so in a larger supercell, of 128 atoms whose images lie 16.6 Å apart, and corrected them likewise. That changed their energies by −0.07 eV at +2, +0.01 eV at +1 and +0.03 eV at 0. DD-RSH-CAM wasn't run in that cell, and its energies at those charges are given the same changes. Any other charge takes the change of the nearest one that was repeated.", "As the Fermi level rises through the gap, the defect's charge goes from +1 to 0. (+1/0) lies 0.80 eV above the valence-band top and 1.88 eV below the conduction-band bottom. No negative state was found to be stable in the gap.", "Counting from the valence-band top, the study from r²SCAN's energies, in HSE06's gap of 2.1 eV, has (+2/+1) at 0.41 eV; (+1/0) at 1.22 eV. That puts (+2/+1) 1.70 eV and (+1/0) 0.89 eV below HSE06's conduction-band bottom.", "At a charge of +1, with three unpaired electrons and 94% of the atoms' spin on one Cr, it has 4 S at 2.35 to 2.38 Å, where Cd had 4 S at 2.55 Å. At a charge of 0, with four unpaired electrons and 94% of the atoms' spin on one Cr, it has 4 S at 2.45 to 2.52 Å, where Cd had 4 S at 2.55 Å.", "In DD-RSH-CAM some of the charge is in a band at a charge of −2, so that state is left out.", "The defect's own relaxation in DD-RSH-CAM gained 0.17 eV at +4, 0.01 eV at +2, 0.02 eV at +1, 0.04 eV at 0 and 0.06 eV at −1.", "At a charge of +1 the defect can capture an electron from the conduction-band bottom, which frees 1.88 eV. The atoms then move, by 2.8 amu^½ Å in mass-weighted distance, and give 0.60 eV to phonons, so the emission peaks at 1.28 eV. Of that relaxation, 0.13 eV is the correction for the cell's size, mostly for the ions' polarisation beyond it. The motion and its forces are only those within the cell. By the forces that set off that motion, the phonons' mean energy is 34 meV, and so the Huang–Rhys factor is 17. That makes the band 0.34 eV wide at half its height in the cold, and 0.44 eV at 300 K. The two states' parabolas cross 0.68 eV up, which is the classical barrier to capture without light. Any error in DD-RSH-CAM's gap passes into these energies. Stiff modes rule the phonons' mean energy, so the Huang–Rhys factor is a lower bound. This isn't the light of a transition within Cr's own d or f shells, which wasn't calculated. This hybrid's light, as it's calculated here, wasn't checked against measurement.", "Where Cr has a partly filled d or f shell, its levels are less sure, since its starting structures and spins come from semilocal functionals, and a hybrid too can misplace such a shell."]}, "run_times": ["HSE06 single point, with a search for lower states, in our DFT code, 2 runs (54 atoms): 217 to 1,895 s each on 8 vCPUs (AMD EPYC, Intel Xeon).", "HSE06 relaxation, with a search for lower states, in our DFT code, 10 runs (54 atoms): 142 to 4,190 s each on 8 vCPUs (AMD EPYC, Intel Xeon).", "HSE06 band edges of the host in our DFT code (2 atoms): 9 s on 16 vCPUs (AMD EPYC).", "DD-RSH-CAM single point, with a search for lower states, in our DFT code, 2 runs (54 atoms): 320 to 2,411 s each on 8 vCPUs (AMD EPYC, Intel Xeon).", "DD-RSH-CAM relaxation, with a search for lower states, in our DFT code, 10 runs (54 atoms): 185 to 15,935 s each on 8 vCPUs (AMD EPYC, Intel Xeon).", "DD-RSH-CAM band edges of the host in our DFT code (2 atoms): 36 s on 16 vCPUs (Intel Xeon).", "HSE06 single point of a reference in our DFT code, 2 runs (2 atoms): 29 to 35 s each on 8 vCPUs (AMD EPYC).", "r²SCAN single point, with a search for lower states, in our DFT code, 4 runs (54 atoms): 109 to 605 s each on 8 vCPUs (Intel Xeon).", "r²SCAN single point of a reference in our DFT code, 2 runs (2 atoms): 5 to 8 s each on 8 vCPUs (AMD EPYC)."]}